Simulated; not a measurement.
{"formula": "Ti2Cr3Fe", "space_group": "R-3m", "property": "electric field gradients and quadrupole couplings", "method": {"name": "r²SCAN", "program": "dft", "known_error": "In our tests on 74 crystals, none a known magnet or with a U, 83 quadrupole couplings lay typically 10% from the measured ones, but small ones can be far off, and in four salts with nearly degenerate d orbitals Fe's Mössbauer splittings were mostly 1.6 to 3 times too large."}, "notes": ["The gradients are for atoms at rest. Vzz is the tensor's principal value of largest size. A coupling is the size of eQVzz/h, for the isotope's tabulated quadrupole moment Q (Stone, IAEA, INDC(NDS)-0833, 2021).", "The remaining notes are on the crystal's structure and ground state.", "r²SCAN puts the magnetic metals Cr, Fe and Co too low in energy beside many of their compounds, so one that has been made can seem unstable, most of all where that element is among its competing phases.", "r²SCAN can give a metal moments that are too large, or that the real one lacks, and can choose the wrong order."], "caution": "Some of these results are doubtful; see the notes after them.", "structure": {"cell": {"a": 4.779, "c": 12.159}, "sites": [["Ti", "6c", 0, 0, 0.3746], ["Cr", "9d", 0.5, 0, 0.5], ["Fe", "3a", 0, 0, 0]], "relaxed_in": "r²SCAN", "starting_structure": "a calculated one from the Alexandria database"}, "values": {"sites": {"Ti": {"Vzz_1e21_V_per_m2": -0.82, "asymmetry": 0.38, "Vzz_axis": "at 35° to its shortest bond (to Cr)", "isotope": "49Ti", "quadrupole_coupling_size_MHz": 4.87, "highest_NQR_line_MHz": 1.03}, "Cr": {"Vzz_1e21_V_per_m2": -2.49, "asymmetry": 0.14, "isotope": "53Cr", "quadrupole_coupling_size_MHz": 9.03, "highest_NQR_line_MHz": 4.53}, "Fe": {"Vzz_1e21_V_per_m2": -4.25, "asymmetry": 0.38}}}, "ground_state": {"method": "r²SCAN", "program": "dft", "energy_above_hull_meV_per_atom": 137, "magnetic_order": "ferrimagnetic", "kind_of_order_is_decided_in_this_method": false}, "notes_on_the_results": {"notes": ["At Cr and Fe, a coarser mesh of k-points may change the gradient by up to a quarter, or by 0.04 × 10²¹ V/m² where it is small.", "The gradients are those of the magnetic state, whose order, uneven filling of the orbitals or slight distortion can give a site a gradient or an asymmetry that the structure's symmetry forbids. Where it makes a site's atoms differ, the largest is given. Vzz runs from −2.49 to −0.90 at Cr. An NQR line leaves out the hyperfine field of that order, which would split it.", "The remaining notes are on the crystal's structure and ground state.", "The magnetic order is undecided, since the lowest states are too close to rank with confidence.", "In its magnetic order, a distortion strains the crystal by up to 2.5%, which is averaged out in the structure that is given."]}, "run_times": {"this_property": ["r²SCAN single point with electric field gradients, 2 runs (6 atoms, spin-polarised): 2.1 min (2,366 k-points) and 3.9 min (17×17×17 k-mesh) on 16 vCPUs (Intel Xeon)."]}}